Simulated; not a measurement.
{"formula": "LaAg4Zn", "space_group": "F-43m", "property": "orbital make-up of the electronic states", "method": {"name": "r²SCAN, with Löwdin's projections of the states", "program": "our DFT code", "known_error": "In our tests on 61 crystals, our DFT code and VASP agreed within 0.05 eV on a centre and 1 point on a share nine times in ten, but another choice of orbitals often changes a share by 10 to 60% of itself, and typically moves a centre by 0.1 eV, or by 0.3 for an early metal's d and 0.7 for a metal's p."}, "notes": ["Our DFT code projects the states on free atoms' orbitals, made orthogonal by Löwdin's method, and our own script averages over energy, so counts and shares are approximate.", "A shell's centre is the mean energy of the middle 80% of its filled states, over all its element's atoms, and its marks are the means around their 10% and 90% points. Its count includes its share of the bonds, so a formally empty shell has one too.", "In our tests against measurement (in arXiv:1505.05245 and arXiv:2007.11150), r²SCAN put the d states of Zn and Cd 1.6 to 3.2 eV too high.", "Energies are from the Fermi level, and states are counted down to −12 eV, or −17 for La 5d and Zn 3d. A shell may have gaps between its marks, so its centre is a mean and needn't be a level. Weight in a distant band can pull a mark far out, and the centre too.", "Densities of states are of both spins, and are converged to about 5%, except beside narrow peaks and in dips. Those at the Fermi level are averaged over about 0.1 eV, so beside a steep edge they take in its tail.", "The d shell of La is wide enough to take in part of the neighbours' states, so its weight in the filled states and at the Fermi level can be too high.", "The f shell of La is empty in the free atom, so its count is mixed in from other states, and its weight in the filled states and at the Fermi level depends much on the projection."], "caution": "Some of these results are doubtful; see the notes after them.", "values": {"filled_shells": {"La 5d": {"electrons_per_atom": 2.6, "centre_eV": -2.43, "lower_mark_eV": -5.8, "upper_mark_eV": -0.3}, "La 4f": {"electrons_per_atom": 0.2, "centre_eV": -1.88, "lower_mark_eV": -5.6, "upper_mark_eV": -0.1}, "Ag 4d": {"electrons_per_atom": 9.8, "centre_eV": -5.04, "lower_mark_eV": -6.2, "upper_mark_eV": -3.9}, "Zn 3d": {"electrons_per_atom": 10.0, "centre_eV": -7.27, "lower_mark_eV": -7.3, "upper_mark_eV": -7.2}}, "states_at_the_fermi_level_per_eV_per_atom": 0.51, "mean_states_per_eV_per_atom_in_ranges_from_the_fermi_level": {"−1.5 to 0 eV": 0.38, "−0.3 to 0 eV": 0.5, "0 to 0.3 eV": 0.5, "0 to 1.5 eV": 0.45}, "shares_at_the_fermi_level_percent": {"La 5d": 30, "Ag 4d": 7, "La 4f": 7, "the rest": 56}, "states_at_the_fermi_level_per_eV_per_atom_of_its_element": {"La 5d": 0.91, "La 4f": 0.2, "Ag 4d": 0.055, "Zn 3d": 0.003}}, "structure": {"cell": {"a": 7.887}, "sites": [["La", "4a", 0, 0, 0], ["Ag", "16e", 0.624, 0.624, 0.624], ["Zn", "4c", 0.25, 0.25, 0.25]], "relaxed_in": "r²SCAN", "starting_structure": "a calculated one from the Alexandria database"}, "ground_state": {"method": "r²SCAN", "program": "our DFT code", "energy_above_hull_meV_per_atom": 81, "magnetic_order": "none"}, "notes_on_the_results": {"notes": ["Within 1.5 eV of the Fermi level the density of states, per eV and atom and averaged over about 0.1 eV, is highest (0.94) at +1.35 eV. Within 1.5 eV of the Fermi level it is lowest (0.079) at +0.50 eV.", "The rest of the states lies in shells that aren't named, such as most elements' outer s, or in no orbital, as between the atoms. At the Fermi level it is so large that the named shells are a poor description. Most metals' empty p shells aren't projected on, so their neighbours' counts and shares take in part of that weight."]}, "run_times": {"this_property": ["Our DFT code, r²SCAN single point with density of states (6 atoms, 8×8×8 k-mesh, 15×15×15 k-mesh for the density of states): 32 s on 4 vCPUs (AMD EPYC)."]}}